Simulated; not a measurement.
{"formula": "ZnF2", "space_group": "P4_2/mnm", "property": "a calculation that gave no result", "of": "the cohesive energy", "method": {"name": "diffusion Monte Carlo on cohesion, starting from the crystal as relaxed in r²SCAN", "program": "Quantum ESPRESSO 7.5; QMCPACK 4.4.0", "in_general": "Fixed-node diffusion Monte Carlo on LDA's orbitals with ccECP pseudopotentials, extrapolated from two supercells and two time steps, without vibrations or spin–orbit coupling. In our tests this set-up missed twelve simple crystals' measurements without zero-point energy (Goldzak et al., 2022) by 0.05 eV per atom on average and 0.12 at most. r²SCAN's average was 0.06. This set-up missed some compounds of Ti or later groups' metals by up to 0.8. Quantum ESPRESSO gives the crystal's orbitals and size corrections, and QMCPACK its energy. The free atoms are QMCPACK's on PySCF's orbitals, or PySCF's alone for H, Li, Be, Na and Mg. Our own scripts extrapolate the energies."}, "notes": ["Its times may leave out other runs that it had begun."], "structure": {"cell": {"a": 4.704, "c": 3.126}, "sites": [["Zn", "2a", 0, 0, 0], ["F", "4f", 0.3032, 0.3032, 0]], "relaxed_in": "r²SCAN", "starting_structure": "a measured one from the Crystallography Open Database"}, "notes_on_the_results": {"notes": ["The calculation failed on ZnF₂ in P4_2/mnm. In one of its supercells the walk, or the fit of its trial wavefunction, was unstable."]}, "run_times": {"this_calculation": ["Quantum ESPRESSO, LDA ground states without and with the KZK finite-size correction (6 atoms, 96 k-points, 480 Ry cutoff): 2.9 min on 16 vCPUs (AMD EPYC)."]}}